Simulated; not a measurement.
{"material": "amorphous Sb₂₅Te₆₆Se₉", "family": "chalcogenide glasses", "design": {"Ge": 0, "As": 0, "Sb": 25, "Si": 0, "Ga": 0, "chalcogens": {"Te": 88, "Se": 12}}, "nominal_atomic_percent": {"Sb": 25, "Te": 66.0, "Se": 9.0}, "method": "A learned potential (a NEP fitted to r²SCAN-D3) cooled 16 melts of about 400 atoms from 1400 K at 0.5 K/ps in LAMMPS. The melts were cooled under 0.1 GPa, which was then released. The densities and neighbours are the potential's, at 300 K, over the 16 that stayed amorphous. The mean coordination counts an atom's neighbours, which lie within 1.18 times the sum of the covalent radii. The neighbours are counted in the same way. The rest are means over small cells, which the potential quenched faster. r²SCAN-D3 in the DFT code relaxed the atoms without spin, in a cell whose volume the potential had set, and HSE06 was run on the result. A gap lies between a cell's highest filled and lowest empty levels at Γ. The gap without tail states leaves about four orbitals per hundred atoms out of each band. The formation energy is from the elements' crystals, with no correction. The quench is many orders of magnitude faster than any real melt's, and the glass has no hydrogen or pores, so a deposited film may be denser or lighter. This composition may crystallise or unmix when it is really melted. In tests r²SCAN-D3 lowered the potential's resting cells by 20 to 75 meV/atom, so the potential's structures are approximate. No glass with Sb and without Ge was compared with measurements. In such selenides this potential has given Sb four Se at 2.72 Å, where measured Ge–Ga–Sb–Se glasses have three at 2.58 Å, so this network may be its artefact.", "check_against_measurements": {"summary": "This method's density was compared with 44 bulk chalcogenide glasses. It was 5% low on average and 12% low at worst, and a change between any two was off by 4.4% (root mean square). Between like glasses of one series it did no better than keeping the volume of an atom constant. The error follows the composition, for a reason that is unchecked. Ge–As–Se glasses with at most 25% Ge and at least 60% Se were 6 to 10% too light and GeS₂ 12%, while selenides with 33 to 40% Ge were within 2%, glasses with Ga within about 3%, and tellurides 0 to 5% too light. The number density is the same quantity over the known mean mass, so it has the same errors. No deposited film was compared, and nor was any gap, formation energy or coordination number.", "properties": {"density": {"bar": "met", "least_change_taken_as_resolved": "13%"}, "number density": {"bar": "met", "least_change_taken_as_resolved": "13%"}}}, "density_g_per_cm3": {"mean": 5.944, "standard_error": 0.005}, "atoms_per_nm3": {"mean": 29.398, "standard_error": 0.026}, "mean_coordination": {"mean": 2.977, "standard_error": 0.017}, "formation_energy_ev_per_atom": {"mean": 0.007, "standard_error": 0.003}, "r2scan_gap_ev": {"mean": 0.321, "standard_error": 0.03}, "r2scan_gap_without_tail_states_ev": {"mean": 0.853, "standard_error": 0.027}, "hse06_gap_ev": {"mean": 0.464, "standard_error": 0.057}, "hse06_gap_without_tail_states_ev": {"mean": 1.11, "standard_error": 0.034}, "each_glass_density_g_per_cm3": [5.935, 5.974, 5.912, 5.953, 5.935, 5.937, 5.959, 5.923, 5.933, 5.976, 5.931, 5.93, 5.93, 5.951, 5.987, 5.941], "neighbours": {"Sb": {"Sb": {"number": 0.013, "distance_angstrom": 3.088}, "Se": {"number": 0.805, "distance_angstrom": 2.726}, "Te": {"number": 3.234, "distance_angstrom": 3.002}}, "Se": {"Sb": {"number": 2.236, "distance_angstrom": 2.726}, "Te": {"number": 0.101, "distance_angstrom": 2.721}}, "Te": {"Sb": {"number": 1.225, "distance_angstrom": 3.002}, "Se": {"number": 0.014, "distance_angstrom": 2.721}, "Te": {"number": 1.419, "distance_angstrom": 2.959}}}, "small_cells": {"asked": 6, "relaxed": 6, "with_hse06": 6, "whose_relaxation_ended_early": 0, "with_crystalline_order": 0}, "run_times": ["a learned potential's quench at 0.5 K/ps in LAMMPS, 4 melts to a run, 4 runs (400 atoms): 3,754 to 7,328 s each on 4 vCPUs (AMD EPYC, Intel Xeon).", "a learned potential's quench of 6 small cells in LAMMPS (80 atoms): 258 s on 4 vCPUs (AMD EPYC).", "r²SCAN-D3 relaxation, 6 runs (79 to 82 atoms): 245 to 904 s each on 16 vCPUs (AMD EPYC, Intel Xeon).", "r²SCAN-D3 single point, 6 runs (79 to 82 atoms): 11 to 19 s each on 16 vCPUs (AMD EPYC, Intel Xeon).", "HSE06 single point, 6 runs (79 to 82 atoms): 32 to 77 s each on 16 vCPUs (AMD EPYC, Intel Xeon)."]}